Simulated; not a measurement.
{"formula": "RuSe2", "space_group": "C2/m", "property": "relaxed structure and formation energy", "method": {"name": "r²SCAN+rVV10", "program": "dft", "known_error": "On layered crystals in our tests, it missed measured formation enthalpies by 0.08 eV per atom and volumes by 1.9% on average. Its competing phases and elements may have used any of our builds. Put on one zero, their energies agreed within 0.13 meV per atom in nine of ten, but about one magnetic run in fifty ended in another state."}, "notes": ["A learned potential took the relaxation's first steps, and DFT finished it. No distortion of lower symmetry was looked for, except any that an order of spins or orbitals brings, so the crystal may be unstable against one.", "The hull is built from a list of measured and predicted phases of these elements, in the same method. Most of those were relaxed by a learned potential and then loosely by DFT, which in a few left the potential's cell as it was.", "In our tests the cohesive energies of 22 transition metals missed by 0.4 eV per atom on average, and a compound carries its elements' errors in proportion.", "A label such as Se1 counts that element's sites, in the structure's order.", "The formation energy is relative to hcp Ru and trigonal Se."], "caution": "Some of these results are doubtful; see the notes after them.", "values": {"formation_energy_eV_per_atom": -0.411, "energy_above_hull_meV_per_atom": 139, "cohesive_energy_eV_per_atom": 4.44, "band_gap_eV": 0.34, "gap_is_direct": false, "least_direct_gap_eV": 0.62, "density_g_per_cm3": 6.96, "volume_Å3_per_atom": 20.6, "magnetic_order": "none", "dimensions_of_bonding": 2, "is_polar": false, "nearest_neighbours_Å": {"Ru–Se": 2.37}, "neighbours": {"Ru": "6 Se at 2.37 to 2.57 Å and 2 Ru at 2.89 Å [RuSe₆ octahedron, angles 79 to 107°]", "Se1": "3 Ru (2 at 2.50 and 1 at 2.57 Å)", "Se2": "3 Ru (1 at 2.37 and 2 at 2.49 Å)"}, "lowest_mixture_of_other_formulas": [{"formula": "Ru3Se8", "space_group": "R-3", "share_of_atoms": 0.917, "formation_energy_eV_per_atom": -0.377, "structure_is_from": "Alexandria"}, {"formula": "Ru", "share_of_atoms": 0.083}], "energy_above_that_mixture_meV_per_atom": -65}, "measured": ["Measured on RuSe2 (Pa-3): band gap 0.9 eV.", "Measured on RuSe2 (Pa-3): cohesive energy 4.59 eV per atom (heats of formation).", "Measured on RuSe2 (pyrite, Pa-3): density 8.25 g/cm³.", "Measured on RuSe2 (Pa-3): formation enthalpy -175.3 kJ/mol (298 K).", "Measured on RuSe2 (Pa-3): formation enthalpy -162.1 kJ/mol, or -0.5599 eV/atom (298.15 K, static decomposition pressures).", "Measured on RuSe2 (pyrite, Pa-3): optical gap 1.0 eV (polycrystal).", "Measured on RuSe2 (Pa-3): optical gap 1.0 eV (300 K, direct).", "Measured on RuSe2 (Pa-3): volume 17.42 Å³/atom (diffraction)."], "structure": {"cell": {"a": 12.323, "b": 3.567, "c": 5.738, "beta": 101.46}, "sites": [["Ru", "4i", 0.2487, 0, 0.3018], ["Se", "4i", 0.147, 0, 0.8657], ["Se", "4i", 0.3864, 0, 0.6536]], "relaxed_in": "r²SCAN+rVV10", "before_relaxation": {"source": "a calculated one from the Alexandria database", "space_group": "C2/m", "cell": {"a": 12.94, "b": 3.613, "c": 5.809, "beta": 101.63}, "sites": [["Ru", "4i", 0.2485, 0, 0.3016], ["Se", "4i", 0.1528, 0, 0.8657], ["Se", "4i", 0.3809, 0, 0.654]]}}, "notes_on_the_results": {"notes": ["With a gap as narrow as this crystal's, r²SCAN+rVV10 can put the wrong valley lowest, as it does in Ge.", "Through its 6 Se, Ru shares edges with 6 Ru.", "The strongest bonds, judged by their lengths, form layers, and the shortest contact between those is Se–Se at 3.59 Å.", "The crystal lies 139 meV per atom above another structure of this formula, a measured one (COD 9014395) in space group Pa-3. That structure has a formation energy of −0.550 eV per atom and 17.6 Å³ per atom, and is listed with 12 atoms in its primitive cell. On its own mesh of k-points, that structure's gap is 0.5 eV in r²SCAN+rVV10 (a full calculation, which looks between those k-points, may find it up to 1 eV narrower, or closed).", "No moments survive from a start with parallel spins.", "The band gap is indirect, from a point near k = (0.16, 0, −0.21) to a point near k = (0, 0.4, 0). The least direct gap lies at a point near k = (0.29, 0, −0.21). Here k is in the reciprocal axes of the conventional cell.", "In r²SCAN+rVV10, a gap as narrow as this crystal's is often half the real one, or less."]}, "run_times": {"relaxation_and_ground_state": ["The learned potential PET-MAD, first guess at the structure, which DFT may not use (6 atoms): 12 s on 4 vCPUs (Intel Xeon).", "r²SCAN+rVV10 single point, 2 runs (6 atoms): 9 s (80 k-points, spin-polarised) and 14 s (384 k-points) on 4 vCPUs (Intel Xeon).", "r²SCAN+rVV10 relaxation, 2 runs (6 atoms): 12 s (160 k-points, 10 steps) and 16 s (360 k-points, 5 steps) on 16 vCPUs (AMD EPYC).", "r²SCAN+rVV10 single point with band energies (6 atoms, 200 k-points, bands at 284 k-points): 13 s on 16 vCPUs (AMD EPYC).", "r²SCAN+rVV10 single point with band energies, 2 runs (6 atoms, 200 k-points): 8 s (bands at 11 k-points) and 10 s (bands at 28 k-points) on 4 vCPUs (Intel Xeon).", "Together these used 14 vCPU-minutes."]}}